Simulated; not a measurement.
{"formula": "La2Ga3Al3", "space_group": "P-6m2", "property": "relaxed structure and formation energy", "method": {"name": "r²SCAN", "program": "dft", "known_error": "On alloys and other crystals with few anions or none in our tests, it missed measured formation enthalpies by 0.05 eV per atom and volumes by 1.5% on average. Its competing phases and elements may have used any of our builds. Put on one zero, their energies agreed within 0.13 meV per atom in nine of ten, but about one magnetic run in fifty ended in another state."}, "notes": ["A learned potential took the relaxation's first steps, and DFT finished it. No distortion of lower symmetry was looked for, except any that an order of spins or orbitals brings, so the crystal may be unstable against one.", "The hull is built from a list of measured and predicted phases of these elements, in the same method. Most of those were relaxed by a learned potential and then loosely by DFT, which in a few left the potential's cell as it was.", "The states at the Fermi level are averaged over about 0.1 eV.", "A label such as La1 counts that element's sites, in the structure's order.", "The formation energy is relative to double hcp La, α-Ga and fcc Al.", "Our list of phases has no other structure of this formula, so none was compared."], "values": {"formation_energy_eV_per_atom": -0.577, "energy_above_hull_meV_per_atom": 43, "cohesive_energy_eV_per_atom": 3.97, "band_gap_eV": 0.0, "states_at_fermi_level_per_eV_per_atom": 0.31, "unenhanced_sommerfeld_coefficient_mJ_per_K2_per_mol_of_atoms": 0.74, "density_g_per_cm3": 5.38, "volume_Å3_per_atom": 21.9, "magnetic_order": "none", "dimensions_of_bonding": 3, "is_polar": false, "nearest_neighbours_Å": {"Al–Al": 2.74, "Ga–Al": 2.75, "La–Ga": 3.2, "La–Al": 3.21}, "neighbours": {"La1": "6 Al at 3.21 Å and 6 Ga at 3.38 Å [distorted anticuboctahedron]", "La2": "6 Ga at 3.20 Å and 6 Al at 3.38 Å [distorted anticuboctahedron]", "Ga": "4 Al at 2.75 Å, 2 Ga at 2.76 Å and 4 La (2 at 3.20 and 2 at 3.38 Å)", "Al": "2 Al at 2.74 Å, 4 Ga at 2.75 Å and 4 La (2 at 3.21 and 2 at 3.38 Å)"}, "lowest_mixture_of_other_formulas": [{"formula": "LaGa2Al", "space_group": "C2/m", "share_of_atoms": 0.75, "formation_energy_eV_per_atom": -0.667, "structure_is_by_analogy": true}, {"formula": "LaAl3", "space_group": "P6_3/mmc", "share_of_atoms": 0.25, "formation_energy_eV_per_atom": -0.481, "structure_is_from": "the Materials Project"}], "energy_above_that_mixture_meV_per_atom": 43}, "structure": {"cell": {"a": 6.718, "c": 4.483}, "sites": [["La", "1a", 0, 0, 0], ["La", "1d", "1/3", "2/3", 0.5], ["Ga", "3j", 0.5296, 0.4704, 0], ["Al", "3k", 0.8027, 0.1973, 0.5]], "relaxed_in": "r²SCAN", "before_relaxation": {"source": "a calculated one from the Open Quantum Materials Database", "space_group": "P-6m2", "cell": {"a": 6.69, "c": 4.528}, "sites": [["La", "1a", 0, 0, 0], ["La", "1d", "1/3", "2/3", 0.5], ["Ga", "3j", 0.527, 0.473, 0], ["Al", "3k", 0.8045, 0.1955, 0.5]]}}, "notes_on_the_results": {"notes": ["The relaxed crystal is itself among the listed phases, one from OQMD.", "No moments survive from a start with parallel spins."]}, "run_times": {"relaxation_and_ground_state": ["The learned potential PET-MAD, first guess at the structure, which DFT may not use (8 atoms): 13 s on 4 vCPUs (AMD EPYC).", "r²SCAN single point, 4 runs (8 atoms): from 8 s (216 k-points, light settings) to 14 s (216 k-points, spin-polarised, light settings) on 4 vCPUs (AMD EPYC), summing to 48 s.", "r²SCAN relaxation (8 atoms, 288 k-points, 5 steps): 19 s on 4 vCPUs (AMD EPYC).", "r²SCAN relaxation (8 atoms, 704 k-points, 7 steps): 13 s on 16 vCPUs (AMD EPYC).", "r²SCAN single point with band energies (8 atoms, 324 k-points, bands at 130 k-points): 18 s on 4 vCPUs (AMD EPYC).", "Together these used 10 vCPU-minutes."]}}